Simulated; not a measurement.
{"material": "amorphous Si₇₆Al₂₄ oxide", "family": "silicate glasses and oxynitrides", "design": {"base": "Si", "second": "Al", "second_percent": 24, "third": null, "third_percent": 0, "fourth": null, "fourth_percent": 0, "nitrogen": 0}, "nominal_atomic_percent": {"Al": 8.33, "O": 65.28, "Si": 26.39}, "method": "One cell of this glass, which learned potentials quenched from the melt and DFT then relaxed. One cell's values scatter about the glass's. Springs kept the hot anions from pairing. So fast a quench leaves more disorder than a real glass has, and the composition may really crystallise or unmix. VASP then calculated the cells in r²SCAN+rVV10 at one k-point, without spin. A cell counts as relaxed if no force is over 0.15 eV/Å. A learned potential proposes how the ions follow a strain or a field, and directions in which it slides are pinned. That can leave one cell's modulus a fifth too high. The moduli are Voigt's averages, an upper bound. Neighbours are counted within 1.32 times the cation's usual distance to its three nearest anions, and their means are over the cations. The mean bond length averages each kind of bond's median. The formation energy is from the elements' crystals and molecules, whose runs had their own cutoff and k-meshes, with no correction. The electrons' responses are plain r²SCAN's. The spectrum is of independent electrons on a finer mesh, with the empty bands raised by HSE06's shift. Tauc's line is fitted where α is 30,000 to 200,000 per cm, and no gap is given where it ends well below the cells' lowest transitions. The index is at 633 nm, from ε∞ in a finite field, with that spectrum's dispersion.", "check_against_measurements": {"summary": "Against measurements on dense films and bulk glasses of oxides and oxynitrides, this method's mean error, and its root-mean-square error in a change, were: density 1% low and 5% (45 cases); Young's modulus 18% low and 21% (29 cases); index 1% high and 3% (34 cases); dielectric constant κ 3% low and 37% (76 cases); Tauc gap 13% low and 23% (31 cases, and 1 with no value). Over amorphous materials of all sorts, they were 1% high and 2% for 50 bond lengths, and 1% high and 13% for 53 coordination numbers. No formation energy or thermal conductivity was compared.", "properties": {"density": {"bar": "met", "least_change_taken_as_resolved": "12%"}, "Young's modulus": {"bar": "missed, with an error in a change of 21% (23% among films), against a bar of 11% and 64% for predicting no change", "least_change_taken_as_resolved": "26%"}, "refractive index": {"bar": "missed, with an error in a change of 4.1% among films, against a bar of 3.5% and 19% for predicting no change", "least_change_taken_as_resolved": "7%"}, "dielectric constant κ": {"bar": "missed, with an error in a change of 37% (45% among films), against a bar of 15% and 90% for predicting no change", "least_change_taken_as_resolved": "57%"}, "Tauc gap": {"bar": "missed, with an error in a change of 23%, against a bar of 9% and 39% for predicting no change", "least_change_taken_as_resolved": "26%"}, "mean bond length": {"bar": "missed, with an error in a change of 2.7% among films, against a bar of 2% and 22% for predicting no change", "least_change_taken_as_resolved": "4%"}, "mean coordination number": {"bar": "missed, with an error in a change of 13% (15% among films), against a bar of 10% and 69% for predicting no change", "least_change_taken_as_resolved": "17%"}}}, "atoms_in_the_cell": {"Al": 8, "O": 64, "Si": 26}, "density_g_per_cm3": 2.181, "youngs_modulus_gpa": 69.052, "mean_coordination": 4.0, "mean_bond_length_angstrom": 1.645, "formation_energy_ev_per_atom": -2.972, "static_dielectric_constant": 4.099, "refractive_index": 1.463, "tauc_gap_ev": 6.534, "bulk_modulus_gpa": 40.057, "shear_modulus_gpa": 28.471, "electronic_dielectric_constant": 2.117, "hse06_gap_between_levels_at_gamma_ev": 5.6, "failures": [], "structure_from_the_learned_potential": {"cubic_cell_side_angstrom": 11.476, "positions_angstrom": {"Al": [[10.397, 9.975, 0.73], [8.124, 0.774, 6.03], [5.062, 8.665, 4.53], [10.467, 6.173, 8.861], [5.631, 2.969, 6.3], [10.907, 7.746, 6.709], [4.636, 10.44, 7.419], [5.289, 1.656, 0.616]], "O": [[7.586, 0.06, 7.504], [8.629, 9.319, 8.696], [3.996, 0.502, 0.786], [7.219, 5.937, 6.151], [1.78, 6.079, 11.294], [5.111, 7.536, 5.84], [8.829, 6.121, 8.294], [4.109, 6.657, 10.39], [3.967, 8.193, 3.299], [3.604, 3.874, 3.969], [2.781, 1.775, 2.733], [9.222, 2.499, 8.657], [10.753, 5.215, 10.201], [11.395, 9.361, 1.997], [10.958, 9.35, 6.14], [3.249, 9.547, 7.839], [2.893, 2.098, 9.408], [9.237, 9.813, 4.162], [9.741, 0.319, 5.718], [4.952, 4.837, 5.853], [7.105, 11.414, 4.713], [6.816, 0.937, 0.839], [7.478, 2.432, 6.362], [4.64, 2.975, 7.685], [4.322, 9.495, 10.215], [8.687, 0.699, 10.495], [1.859, 6.633, 2.321], [5.443, 6.278, 8.114], [11.014, 10.431, 8.963], [6.828, 10.315, 10.763], [2.067, 8.114, 9.694], [2.849, 6.356, 4.694], [9.682, 6.855, 5.875], [6.384, 7.768, 10.121], [5.205, 1.641, 5.273], [8.795, 10.589, 1.112], [1.5, 8.6, 3.963], [0.207, 5.975, 7.395], [1.159, 3.425, 10.757], [1.999, 10.728, 9.9], [9.168, 4.278, 6.625], [0.94, 3.522, 8.159], [2.65, 4.26, 1.602], [4.906, 2.969, 1.702], [6.999, 3.807, 8.329], [0.421, 1.29, 9.352], [0.215, 10.88, 4.139], [4.684, 0.453, 8.289], [4.891, 10.377, 5.616], [6.066, 5.081, 10.385], [0.107, 4.769, 1.215], [7.686, 9.282, 6.205], [10.765, 7.9, 8.512], [2.41, 5.653, 8.722], [2.325, 4.528, 6.302], [7.761, 3.159, 10.749], [10.088, 8.808, 10.894], [10.197, 2.852, 11.23], [4.662, 11.438, 3.269], [5.368, 2.415, 10.144], [6.074, 9.604, 8.284], [6.605, 9.004, 3.819], [2.252, 10.665, 2.455], [11.387, 11.232, 11.474]], "Si": [[3.506, 3.207, 2.463], [9.036, 2.246, 10.3], [5.539, 6.449, 9.723], [10.111, 9.167, 9.359], [5.399, 0.191, 4.656], [1.473, 4.939, 7.614], [0.954, 9.885, 3.074], [2.557, 6.615, 10.022], [6.524, 3.644, 9.891], [5.898, 9.308, 9.982], [2.556, 7.461, 3.517], [1.359, 2.575, 9.413], [11.236, 4.098, 11.243], [7.61, 9.96, 7.674], [7.793, 11.352, 0.152], [3.368, 4.917, 5.146], [0.469, 11.281, 9.999], [2.881, 9.491, 9.407], [8.339, 3.269, 7.56], [4.354, 1.906, 8.827], [7.725, 9.751, 4.631], [5.695, 6.246, 6.53], [8.741, 5.876, 6.702], [10.458, 10.474, 5.09], [1.604, 5.434, 1.284], [3.367, 0.324, 2.253]]}}, "structure_relaxed_by_dft": {"cubic_cell_side_angstrom": 11.446, "positions_angstrom": {"Al": [[10.362, 9.934, 0.744], [8.1, 0.787, 6.007], [5.054, 8.654, 4.519], [10.425, 6.159, 8.839], [5.624, 2.978, 6.265], [10.903, 7.718, 6.686], [4.62, 10.402, 7.389], [5.271, 1.652, 0.585]], "O": [[7.533, 0.069, 7.47], [8.601, 9.31, 8.68], [3.984, 0.491, 0.756], [7.198, 5.914, 6.118], [1.766, 6.067, 11.271], [5.099, 7.538, 5.836], [8.79, 6.114, 8.266], [4.093, 6.637, 10.358], [3.954, 8.188, 3.292], [3.612, 3.857, 3.956], [2.775, 1.76, 2.714], [9.21, 2.484, 8.632], [10.707, 5.189, 10.17], [11.365, 9.315, 2.005], [10.952, 9.331, 6.133], [3.228, 9.514, 7.807], [2.887, 2.111, 9.374], [9.231, 9.789, 4.151], [9.719, 0.324, 5.72], [4.937, 4.831, 5.843], [7.093, 11.382, 4.693], [6.796, 0.938, 0.841], [7.464, 2.441, 6.335], [4.649, 2.973, 7.662], [4.303, 9.464, 10.186], [8.672, 0.675, 10.466], [1.845, 6.626, 2.329], [5.438, 6.259, 8.098], [10.987, 10.406, 8.943], [6.804, 10.292, 10.734], [2.042, 8.095, 9.669], [2.846, 6.342, 4.693], [9.662, 6.854, 5.85], [6.379, 7.742, 10.111], [5.196, 1.648, 5.245], [8.764, 10.548, 1.131], [1.492, 8.584, 3.985], [0.204, 5.973, 7.368], [1.162, 3.427, 10.736], [1.998, 10.713, 9.879], [9.162, 4.275, 6.609], [0.911, 3.514, 8.138], [2.621, 4.248, 1.609], [4.885, 2.96, 1.671], [6.992, 3.804, 8.312], [0.41, 1.294, 9.347], [0.224, 10.871, 4.128], [4.668, 0.439, 8.265], [4.886, 10.348, 5.59], [6.05, 5.057, 10.375], [0.085, 4.767, 1.224], [7.667, 9.253, 6.187], [10.73, 7.879, 8.488], [2.395, 5.629, 8.701], [2.32, 4.503, 6.285], [7.754, 3.139, 10.722], [10.059, 8.781, 10.871], [10.178, 2.825, 11.215], [4.664, 11.401, 3.239], [5.361, 2.394, 10.119], [6.049, 9.565, 8.26], [6.596, 8.97, 3.799], [2.25, 10.622, 2.439], [11.348, 11.192, 0.013]], "Si": [[3.496, 3.198, 2.45], [9.026, 2.222, 10.271], [5.529, 6.426, 9.707], [10.082, 9.143, 9.335], [5.39, 0.197, 4.632], [1.459, 4.923, 7.586], [0.953, 9.859, 3.074], [2.54, 6.598, 9.995], [6.515, 3.627, 9.87], [5.88, 9.276, 9.959], [2.548, 7.451, 3.523], [1.353, 2.576, 9.388], [11.2, 4.085, 11.224], [7.58, 9.937, 7.653], [7.77, 11.315, 0.161], [3.362, 4.898, 5.132], [0.465, 11.253, 9.985], [2.863, 9.468, 9.379], [8.329, 3.266, 7.538], [4.346, 1.898, 8.794], [7.715, 9.718, 4.611], [5.681, 6.238, 6.512], [8.718, 5.869, 6.669], [10.443, 10.456, 5.09], [1.584, 5.43, 1.293], [3.364, 0.31, 2.228]]}}, "run_times": ["melt and quench on the learned potential PET-MAD-S 1.6, 6 runs (98 atoms): 2,923 to 3,448 s each on 4 vCPUs (Intel Xeon).", "r²SCAN+rVV10 relaxation in VASP, 6 runs (98 atoms): 267 to 419 s each on 16 vCPUs (AMD EPYC, Intel Xeon).", "r²SCAN response to a field in VASP, 4 runs (98 atoms): 733 to 1,367 s each on 16 vCPUs (AMD EPYC, Intel Xeon).", "r²SCAN+rVV10 force constants in VASP, 4 runs (98 atoms): 367 to 685 s each on 16 vCPUs (AMD EPYC, Intel Xeon).", "r²SCAN+rVV10 elastic constants in VASP, 6 runs (98 atoms): 720 to 1,055 s each on 16 vCPUs (AMD EPYC, Intel Xeon).", "HSE06 levels in VASP, 4 runs (98 atoms): 103 to 165 s each on 16 vCPUs (AMD EPYC, Intel Xeon).", "r²SCAN optical spectrum in VASP, 4 runs (98 atoms): 388 to 696 s each on 16 vCPUs (AMD EPYC, Intel Xeon).", "r²SCAN response to a field in VASP (again, by damped steps, as the Born charges had missed their sum rule), 3 runs (98 atoms): 892 to 2,773 s each on 16 vCPUs (AMD EPYC, Intel Xeon)."]}